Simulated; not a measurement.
{"formula": "Li2CrO2F", "space_group": "P-3m1", "property": "magnetic ground state among collinear orders", "method": {"name": "r²SCAN+U (U = 1 eV on Cr)", "program": "dft", "known_error": "On oxides and halides with a U in our tests, it told rightly whether a magnet has a net moment or is an antiferromagnet in 158 of 184, missed measured ordered moments by 0.3 μB on average, and gave an order to 10 of 11 that really have none. Its competing phases and elements may have used any of our builds. Put on one zero, their energies agreed within 0.13 meV per atom in nine of ten, but about one magnetic run in fifty ended in another state."}, "notes": ["The moments are spins alone, and a site's is that within a sphere whose radius is about 0.4 of its atom's shortest bond.", "In our tests on oxides, the gap in r²SCAN with a U missed measured ones by 0.5 eV on average, and was about as often too wide as too narrow."], "caution": "Some of these results are doubtful; see the notes after them.", "values": {"magnetic_order": "antiferromagnetic", "kind_of_order_is_decided_in_this_method": true, "net_moment_μB_per_formula_unit": 0.0, "site_moments_μB": {"Cr": [2.41, -2.41]}, "list_of_orders": [{"order": "spins opposed in 2/3 of the Cr–Cr pairs at 2.91 Å, 1/3 at 5.03 Å and none at 7.05 Å", "energy_meV_per_magnetic_atom": -42}, {"order": "the ground state's order (spins opposed in 2/3 of the Cr–Cr pairs at 2.91 Å, 1/3 at 5.03 Å and all at 7.05 Å)", "energy_meV_per_magnetic_atom": -42}, {"order": "spins opposed in 2/3 of the Cr–Cr pairs at 2.91 Å, 1/3 at 5.03 Å and half at 7.05 Å", "energy_meV_per_magnetic_atom": -42}, {"order": "spins opposed in 2/3 of the Cr–Cr pairs at 2.91 Å, 2/3 at 5.03 Å and none at 7.05 Å", "energy_meV_per_magnetic_atom": -40}, {"order": "parallel spins", "energy_meV_per_magnetic_atom": 0}]}, "structure": {"cell": {"a": 2.886, "c": 7.09}, "sites": [["Li", "2d", "1/3", "2/3", 0.3398], ["Cr", "1a", 0, 0, 0], ["O", "2d", "1/3", "2/3", 0.8456], ["F", "1b", 0, 0, 0.5]], "relaxed_in": "r²SCAN+U (U = 1 eV on Cr)", "starting_structure": "a calculated one, made by putting other elements into a structure from the Materials Project or the Crystallography Open Database and relaxing it with the learned potential PET-OMat"}, "ground_state": {"method": "r²SCAN+U", "program": "dft", "energy_above_hull_meV_per_atom": 2}, "notes_on_the_results": {"notes": ["By their coarse meshes of k-points, the list's energies can be several meV off.", "Spins are opposed in 2/3 of the Cr–Cr pairs at 2.89 Å.", "This is the lowest state found from ten collinear starts. The list's distances and energies, per Cr, are from rougher runs with fewer k-points, on the structure relaxed from parallel spins. With the two compared states relaxed and with the full k-points, this state lies 53 meV per Cr below parallel spins. The list leaves out further states, from −40 up.", "By our own fit to the orders' energies, the Cr–Cr pairs at 2.91 Å favour opposed spins, yet this order has 1/3 of them parallel. So a non-collinear order, which this search leaves out, is likely to be lower on the undistorted crystal, although this order's distortion can make up for that.", "In its magnetic order, a distortion strains the crystal by up to 0.3% and shifts atoms by up to 0.02 Å, which is averaged out in the structure that is given."]}}